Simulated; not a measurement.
{"material": "amorphous Al₀.₇Si₀.₃O₁.₆₅ on monolayer WS₂", "family": "amorphous insulators on monolayer channels", "design": {"channel": "WS2", "host": "Al", "guest": "Si", "share": 0.3, "nitrogen": 0}, "what": "one cell of amorphous Al₀.₇Si₀.₃O₁.₆₅", "formula": "Al32O76Si14", "method": "Quenched from the melt with the learned potential PET-MAD, which also gave the vibrations, and relaxed with its cell in r²SCAN (our DFT code). The gap with vibrations is from one snapshot, so its difference from the gap at rest is noisy. A gap is at Γ. It passes over one filled level for every 20 anions, and up to as many empty ones that are spread over fewer than ten atoms. Our DFT code is version 0.2.0, and VASP is version 6.6.1, in our patched build r10. PET-MAD gives forces in two ways, as the gradient of its energy and by a quicker direct prediction, which needn't agree with it. This cell was quenched with the gradient, and the glasses in the method's own check against measurements with the direct forces. The optical permittivity is from r²SCAN in VASP.", "check_against_measurements": {"summary": "This method failed its check, against 20 barriers for holes by photoemission on MoS₂ and WS₂ of one or more layers. A change of insulator was 1.31 eV off (root mean square), where 0.5 was allowed and predicting no change gives 1.28. The values were 1.0 eV off, and the worst, one each of TiO₂ and ZnO, 2.5 eV. Three changes of channel on silica were 0.95 eV off, against 0.57. Six conduction edges by internal photoemission were from 0.4 eV too low to 1.4 eV too high. These figures are from before hydrogen was tethered to the anions in the melt. The channel's gap, which the barrier for electrons subtracts, is unchecked, as are the density, the permittivity and the bonds.", "properties": {}}, "caveats": ["By our own rule, a cell is partly crystallised if its cations' strongest Bragg peak is over half a perfect crystal's. Glassy ones have 0.15 to 0.4 of it, and some lie between.", "The hybrid's gaps of these glasses can miss those of real films by about 2 eV either way. Silica's is 9.9 eV against a measured 8.9 (Afanas'ev and Stesmans, 2000)."], "quench_ps": 13.8, "partly_crystallised": false, "density_g_cm3": 2.421, "optical_permittivity_zz": 2.33, "gap_ev": {"r2scan": 4.046, "hse06": 5.142, "dielectric_dependent_pbe0": 7.705, "dielectric_dependent_pbe0_with_vibrations": 7.585}, "cations": {"Al": {"anions_around": 4.312, "median_bond_angstrom": 1.797}, "Si": {"anions_around": 4.0, "median_bond_angstrom": 1.625}}, "largest_force_left_ev_angstrom": 0.045, "structure_from_learned_potential": {"lattice_angstrom": [[11.915, 0.0, 0.0], [0.0, 11.915, 0.0], [0.0, 0.0, 11.915]], "sites_fractional": [["O", 0.8006, 0.4748, 0.975], ["O", 0.6402, 0.3751, 0.4924], ["O", 0.3005, 0.1374, 0.9431], ["O", 0.2873, 0.0261, 0.7302], ["O", 0.9549, 0.9135, 0.8718], ["O", 0.9373, 0.4753, 0.1678], ["O", 0.3802, 0.3433, 0.8699], ["Si", 0.944, 0.0289, 0.3321], ["O", 0.5716, 0.981, 0.7025], ["O", 0.9669, 0.0509, 0.0464], ["O", 0.8507, 0.4305, 0.5266], ["O", 0.6012, 0.4147, 0.9048], ["O", 0.1281, 0.762, 0.3802], ["O", 0.0419, 0.0832, 0.4062], ["Al", 0.3065, 0.0049, 0.8735], ["O", 0.3783, 0.7657, 0.5705], ["Al", 0.6297, 0.6102, 0.365], ["Al", 0.2447, 0.8157, 0.4817], ["O", 0.0621, 0.849, 0.06], ["Si", 0.958, 0.9206, 0.0164], ["O", 0.0439, 0.7356, 0.7478], ["Si", 0.5214, 0.3855, 0.424], ["Si", 0.367, 0.6991, 0.9079], ["Al", 0.7937, 0.0766, 0.5397], ["Al", 0.2618, 0.2801, 0.9148], ["O", 0.2256, 0.3363, 0.0436], ["Al", 0.1753, 0.0923, 0.4498], ["O", 0.9985, 0.6971, 0.2143], ["O", 0.6469, 0.0612, 0.5012], ["Al", 0.2582, 0.5308, 0.2986], ["Al", 0.884, 0.4164, 0.6805], ["Al", 0.3383, 0.7802, 0.2393], ["O", 0.4515, 0.8291, 0.1637], ["O", 0.344, 0.421, 0.2643], ["Si", 0.0171, 0.561, 0.2312], ["Si", 0.517, 0.7565, 0.5613], ["Al", 0.9287, 0.0165, 0.7632], ["O", 0.5503, 0.4842, 0.3302], ["O", 0.1485, 0.2582, 0.8135], ["O", 0.1909, 0.908, 0.8951], ["Si", 0.5475, 0.9948, 0.5749], ["O", 0.1472, 0.5388, 0.211], ["Al", 0.6516, 0.0252, 0.3516], ["O", 0.6886, 0.1279, 0.2404], ["Si", 0.7175, 0.4686, 0.8674], ["O", 0.7879, 0.3059, 0.3372], ["Al", 0.5384, 0.8761, 0.8042], ["O", 0.2887, 0.7326, 0.0146], ["O", 0.6618, 0.9177, 0.2515], ["O", 0.6208, 0.8766, 0.0562], ["Al", 0.3935, 0.9897, 0.4083], ["Al", 0.5949, 0.802, 0.1864], ["O", 0.558, 0.6578, 0.4828], ["Al", 0.6466, 0.0265, 0.1258], ["Al", 0.8821, 0.5625, 0.4555], ["O", 0.5561, 0.8748, 0.5023], ["O", 0.8114, 0.2632, 0.1133], ["O", 0.4142, 0.4228, 0.4975], ["O", 0.5875, 0.6612, 0.23], ["Al", 0.0995, 0.6395, 0.4686], ["O", 0.2041, 0.9579, 0.5275], ["O", 0.1799, 0.7175, 0.5721], ["Al", 0.7354, 0.9031, 0.9678], ["Al", 0.8725, 0.1536, 0.9993], ["O", 0.3021, 0.7404, 0.7937], ["O", 0.2963, 0.1045, 0.3688], ["O", 0.4254, 0.0386, 0.5409], ["O", 0.5655, 0.7561, 0.6914], ["Al", 0.2088, 0.8538, 0.0396], ["Al", 0.0828, 0.8568, 0.8118], ["O", 0.5081, 0.0493, 0.0845], ["O", 0.3141, 0.5423, 0.6508], ["O", 0.7692, 0.604, 0.3845], ["O", 0.8271, 0.7315, 0.6871], ["O", 0.4802, 0.7789, 0.9207], ["Si", 0.767, 0.3295, 0.4721], ["O", 0.4497, 0.451, 0.0878], ["O", 0.4498, 0.9693, 0.8846], ["Al", 0.336, 0.3565, 0.1313], ["O", 0.1581, 0.1477, 0.5924], ["Si", 0.2941, 0.4635, 0.5465], ["O", 0.3597, 0.6352, 0.2619], ["O", 0.0058, 0.5505, 0.3722], ["Si", 0.1844, 0.0234, 0.6509], ["O", 0.2018, 0.8222, 0.1973], ["O", 0.7773, 0.3886, 0.7707], ["O", 0.0709, 0.9754, 0.71], ["Si", 0.7996, 0.2118, 0.2387], ["O", 0.7432, 0.0546, 0.0095], ["Al", 0.7028, 0.7212, 0.7605], ["O", 0.9963, 0.9141, 0.2773], ["O", 0.9489, 0.5386, 0.7214], ["Al", 0.4633, 0.4452, 0.9282], ["O", 0.9076, 0.1301, 0.2485], ["Al", 0.1352, 0.2821, 0.6654], ["O", 0.9684, 0.6504, 0.5447], ["O", 0.9154, 0.1377, 0.8439], ["O", 0.8454, 0.8536, 0.0453], ["O", 0.4055, 0.574, 0.8982], ["O", 0.3171, 0.9609, 0.0565], ["O", 0.2097, 0.3634, 0.5755], ["O", 0.2237, 0.5391, 0.4449], ["O", 0.9523, 0.2933, 0.9728], ["Al", 0.8812, 0.3948, 0.0589], ["Al", 0.467, 0.5345, 0.2119], ["Al", 0.2912, 0.682, 0.6648], ["Al", 0.9978, 0.2614, 0.8385], ["O", 0.8055, 0.2213, 0.5393], ["Al", 0.4181, 0.1733, 0.3025], ["O", 0.6861, 0.8484, 0.8426], ["O", 0.8265, 0.0132, 0.4051], ["Si", 0.0746, 0.8032, 0.2517], ["O", 0.6959, 0.5941, 0.8206], ["O", 0.3721, 0.21, 0.1682], ["O", 0.3378, 0.8582, 0.3716], ["Si", 0.9451, 0.6676, 0.6854], ["Al", 0.4642, 0.9012, 0.0249], ["O", 0.4987, 0.0472, 0.3243], ["O", 0.5003, 0.269, 0.3655], ["Al", 0.3727, 0.1019, 0.0663], ["O", 0.9903, 0.3115, 0.6947], ["O", 0.8437, 0.0086, 0.6519]]}, "structure_after_r2scan": {"lattice_angstrom": [[11.843, -0.056, 0.012], [-0.056, 11.87, -0.301], [0.012, -0.301, 12.071]], "sites_fractional": [["O", 0.794, 0.4698, 0.9794], ["O", 0.6385, 0.3848, 0.4895], ["O", 0.3022, 0.1337, 0.9446], ["O", 0.2913, 0.0232, 0.724], ["O", 0.9515, 0.9153, 0.8647], ["O", 0.9318, 0.477, 0.169], ["O", 0.3742, 0.3388, 0.8695], ["Si", 0.9457, 0.0348, 0.3336], ["O", 0.5666, 0.9764, 0.7034], ["O", 0.9692, 0.0513, 0.0429], ["O", 0.8513, 0.4343, 0.53], ["O", 0.5957, 0.4165, 0.8984], ["O", 0.1303, 0.7618, 0.3822], ["O", 0.0418, 0.0928, 0.4106], ["Al", 0.3116, 0.0061, 0.8633], ["O", 0.3823, 0.7662, 0.5685], ["Al", 0.6311, 0.6103, 0.3628], ["Al", 0.2516, 0.8173, 0.4817], ["O", 0.0628, 0.8444, 0.0364], ["Si", 0.9585, 0.9198, 0.0079], ["O", 0.0502, 0.7356, 0.7495], ["Si", 0.5203, 0.3907, 0.4199], ["Si", 0.3694, 0.6983, 0.9045], ["Al", 0.7932, 0.0816, 0.5397], ["Al", 0.2586, 0.2744, 0.9177], ["O", 0.2235, 0.3315, 0.047], ["Al", 0.1761, 0.0952, 0.4544], ["O", 0.9945, 0.6999, 0.2171], ["O", 0.6464, 0.0575, 0.5038], ["Al", 0.2552, 0.5325, 0.2984], ["Al", 0.8845, 0.4155, 0.6813], ["Al", 0.3344, 0.7807, 0.2342], ["O", 0.4513, 0.8252, 0.1616], ["O", 0.3434, 0.4238, 0.2629], ["Si", 0.0132, 0.5641, 0.2329], ["Si", 0.5215, 0.7504, 0.5628], ["Al", 0.9267, 0.0138, 0.7588], ["O", 0.55, 0.4836, 0.3255], ["O", 0.1458, 0.2564, 0.8152], ["O", 0.1978, 0.9133, 0.8921], ["Si", 0.5504, 0.9867, 0.5758], ["O", 0.1441, 0.5415, 0.2125], ["Al", 0.6541, 0.0289, 0.3525], ["O", 0.6914, 0.1287, 0.2434], ["Si", 0.7155, 0.4689, 0.8694], ["O", 0.7927, 0.3087, 0.3408], ["Al", 0.5387, 0.8739, 0.8038], ["O", 0.2889, 0.7357, 0.0089], ["O", 0.6629, 0.9181, 0.2522], ["O", 0.6218, 0.875, 0.0585], ["Al", 0.3935, 0.9928, 0.405], ["Al", 0.595, 0.8007, 0.1854], ["O", 0.5573, 0.6471, 0.4836], ["Al", 0.6472, 0.0257, 0.1287], ["Al", 0.8816, 0.5626, 0.4587], ["O", 0.5693, 0.8636, 0.5074], ["O", 0.8139, 0.2612, 0.1179], ["O", 0.4098, 0.4262, 0.4916], ["O", 0.5869, 0.6615, 0.2319], ["Al", 0.0994, 0.6426, 0.4699], ["O", 0.2026, 0.9597, 0.524], ["O", 0.1825, 0.7248, 0.5705], ["Al", 0.7344, 0.9018, 0.9687], ["Al", 0.8734, 0.1515, 0.9992], ["O", 0.3129, 0.7425, 0.791], ["O", 0.2974, 0.1072, 0.3731], ["O", 0.4283, 0.0269, 0.5394], ["O", 0.5668, 0.7482, 0.6925], ["Al", 0.2088, 0.8568, 0.035], ["Al", 0.0847, 0.8614, 0.8138], ["O", 0.509, 0.0492, 0.0873], ["O", 0.307, 0.546, 0.647], ["O", 0.7704, 0.6032, 0.3871], ["O", 0.8286, 0.7265, 0.6914], ["O", 0.4846, 0.7768, 0.9206], ["Si", 0.7645, 0.3339, 0.4734], ["O", 0.4474, 0.4499, 0.0865], ["O", 0.4501, 0.9661, 0.8885], ["Al", 0.3356, 0.3537, 0.1319], ["O", 0.1596, 0.1479, 0.5987], ["Si", 0.2884, 0.4635, 0.5422], ["O", 0.3562, 0.6374, 0.2613], ["O", 0.0028, 0.556, 0.3715], ["Si", 0.1843, 0.0233, 0.6498], ["O", 0.1954, 0.8217, 0.195], ["O", 0.777, 0.3904, 0.7702], ["O", 0.0727, 0.9749, 0.7109], ["Si", 0.8037, 0.2125, 0.2407], ["O", 0.7437, 0.0531, 0.0133], ["Al", 0.7031, 0.7174, 0.7636], ["O", 0.9995, 0.9169, 0.2804], ["O", 0.9529, 0.5381, 0.7235], ["Al", 0.4578, 0.4435, 0.9284], ["O", 0.912, 0.1311, 0.2489], ["Al", 0.1365, 0.2851, 0.67], ["O", 0.9717, 0.6476, 0.5504], ["O", 0.9118, 0.1354, 0.8439], ["O", 0.8465, 0.8523, 0.0385], ["O", 0.4015, 0.5708, 0.8971], ["O", 0.3171, 0.9602, 0.0676], ["O", 0.2055, 0.3617, 0.5734], ["O", 0.2185, 0.5366, 0.4436], ["O", 0.95, 0.2936, 0.9736], ["Al", 0.8757, 0.3931, 0.0608], ["Al", 0.4652, 0.535, 0.2125], ["Al", 0.2921, 0.6875, 0.6613], ["Al", 0.9936, 0.2606, 0.8386], ["O", 0.7968, 0.2275, 0.5406], ["Al", 0.4176, 0.1722, 0.3002], ["O", 0.686, 0.85, 0.8416], ["O", 0.8256, 0.0213, 0.4024], ["Si", 0.0753, 0.8026, 0.2613], ["O", 0.7005, 0.5966, 0.8303], ["O", 0.3697, 0.2094, 0.1701], ["O", 0.339, 0.8582, 0.3689], ["Si", 0.9489, 0.6659, 0.6893], ["Al", 0.4632, 0.8985, 0.0275], ["O", 0.4998, 0.0488, 0.3245], ["O", 0.5017, 0.2703, 0.3623], ["Al", 0.3723, 0.0994, 0.0665], ["O", 0.9896, 0.3105, 0.6985], ["O", 0.8484, 0.0124, 0.6438]]}, "run_times": ["r²SCAN and HSE06 on the channel in our DFT code, 2 runs (3 to 12 atoms): 22 to 28 s each on 16 vCPUs (AMD EPYC, Intel Xeon).", "melt and quench of the film with PET-MAD, 16 runs (147 atoms): 2,359 to 2,968 s each on 4 vCPUs (AMD EPYC).", "relaxation of the sheet on the film with PET-MAD and D3, 16 runs (183 atoms): 228 to 1,044 s each on 4 vCPUs (AMD EPYC, Intel Xeon).", "r²SCAN+rVV10 relaxation of the stack in our DFT code, 16 runs (183 atoms): 60 to 140 s each on 16 vCPUs (AMD EPYC, Intel Xeon).", "melt, quench and vibrations of the glass with PET-MAD, on its energy's gradient, 6 runs (122 atoms): 3,114 to 6,176 s each on 4 vCPUs (AMD EPYC, Intel Xeon).", "r²SCAN relaxation of the glass in our DFT code, 6 runs (122 atoms): 150 to 490 s each on 16 vCPUs (AMD EPYC, Intel Xeon).", "levels of the glass in our DFT code, once with HSE06 and twice with dielectric-dependent PBE0, 6 runs (122 atoms): 171 to 415 s each on 16 vCPUs (AMD EPYC, Intel Xeon)."]}